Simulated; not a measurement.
{"formula": "Li2Ca7TlN2", "space_group": "Cmmm", "property": "orbital make-up of the electronic states", "method": {"name": "r²SCAN, with Löwdin's projections of the states", "program": "our DFT code", "known_error": "In our tests on 61 crystals, our DFT code and VASP agreed within 0.05 eV on a centre and 1 point on a share nine times in ten, but another choice of orbitals often changes a share by 10 to 60% of itself, and typically moves a centre by 0.1 eV, or by 0.3 for an early metal's d and 0.7 for a metal's p."}, "notes": ["Our DFT code projects the states on free atoms' orbitals, made orthogonal by Löwdin's method, and our own script averages over energy, so counts and shares are approximate.", "A shell's centre is the mean energy of the middle 80% of its filled states, over all its element's atoms, and its marks are the means around their 10% and 90% points. Its count includes its share of the bonds, so a formally empty shell has one too.", "What a shell has below the lowest energy that is counted, as in the 2s bands of N, O and F, is left out, so its count can be short.", "Energies are from the Fermi level, and states are counted down to −12 eV, or −17 for Tl 6s. A shell may have gaps between its marks, so its centre is a mean and needn't be a level. Weight in a distant band can pull a mark far out, and the centre too.", "Densities of states are of both spins, and are converged to about 5%, except beside narrow peaks and in dips. Those at the Fermi level are averaged over about 0.1 eV, so beside a steep edge they take in its tail.", "The rest of the states lies in shells that aren't named, such as most elements' outer s, or in no orbital, as between the atoms. Most metals' empty p shells aren't projected on, so their neighbours' counts and shares take in part of that weight.", "The empty d shell of Ca is projected on for the shares, and not for the counts.", "The d shell of Ca is wide enough to take in part of the neighbours' states, so its weight at the Fermi level can be too high.", "These states are calculated without spin–orbit coupling, which would split Tl 6p."], "values": {"filled_shells": {"Tl 6s": {"electrons_per_atom": 1.7, "centre_eV": -6.51, "lower_mark_eV": -6.8, "upper_mark_eV": -4.9}, "Tl 6p": {"electrons_per_atom": 3.6, "centre_eV": -0.85, "lower_mark_eV": -2.3, "upper_mark_eV": -0.2}, "N 2p": {"electrons_per_atom": 4.9, "centre_eV": -2.24, "lower_mark_eV": -3.0, "upper_mark_eV": -1.3}}, "states_at_the_fermi_level_per_eV_per_atom": 0.51, "mean_states_per_eV_per_atom_in_ranges_from_the_fermi_level": {"−1.5 to 0 eV": 0.49, "−0.3 to 0 eV": 0.47, "0 to 0.3 eV": 0.62, "0 to 1.5 eV": 0.39}, "shares_at_the_fermi_level_percent": {"Ca 3d": 44, "Tl 6p": 19, "N 2p": 2, "the rest": 34}, "states_at_the_fermi_level_per_eV_per_atom_of_its_element": {"Ca 3d": 0.39, "Tl 6s": 0.017, "Tl 6p": 1.15, "N 2p": 0.072}}, "structure": {"cell": {"a": 4.901, "b": 25.885, "c": 4.933}, "sites": [["Li", "4i", 0, 0.2137, 0], ["Ca", "2c", 0.5, 0, 0.5], ["Ca", "4i", 0, 0.4079, 0], ["Ca", "4j", 0, 0.0914, 0.5], ["Ca", "4j", 0, 0.3126, 0.5], ["Tl", "2a", 0, 0, 0], ["N", "4j", 0, 0.4011, 0.5]], "relaxed_in": "r²SCAN", "starting_structure": "a calculated one, made by putting other elements into a structure from the Materials Project or the Crystallography Open Database and relaxing it with the learned potential PET-OMat"}, "ground_state": {"method": "r²SCAN", "program": "our DFT code", "energy_above_hull_meV_per_atom": 10, "magnetic_order": "none"}, "notes_on_the_results": {"notes": ["Within 1.5 eV of the Fermi level the density of states, per eV and atom and averaged over about 0.1 eV, is highest (0.64) at +0.15 eV. Within 1.5 eV of the Fermi level it is lowest (0.21) at +1.35 eV."]}, "run_times": {"this_property": ["Our DFT code, r²SCAN single point with density of states, 2 runs (12 atoms, 448 k-points, 2,548-point k-mesh for the density of states): 37 to 87 s each on 16 vCPUs.", "Of these, the runs added for the analysis of the shells (methods run: r²SCAN) used 9.9 vCPU-minutes.", "Of these, the runs added for the analysis of the Fermi level (methods run: r²SCAN) used 23 vCPU-minutes.", "A calculation may also rest on runs that weren't added for it."]}}